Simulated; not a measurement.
{"formula": "HgVO3", "space_group": "P-1", "property": "Seebeck coefficient against doping and temperature", "of": {"carriers": "holes"}, "method": {"name": "Boltzmann equation at a constant relaxation time, on r²SCAN's bands with spin–orbit coupling and without rVV10", "program": "The DFT code and BoltzTraP2 26.3.1", "known_error": "In our only tests with gaps over 1 eV in r²SCAN, on three oxides and TiCoSb, whose gaps reach 2.2 eV, it fell short of all 14 measured coefficients, typically by a third. Our checks add no k-points between the lines that a note describes, so a value can occasionally be off by several times what they show, above all where many bands cross near an edge, as in a supercell."}, "notes": ["Each mass is that of one parabolic band with as many holes and the same conductivity or Seebeck coefficient.", "While one sign of carrier conducts, the coefficient depends on how the relaxation time changes with energy, and not on its length. The second set of values has scattering in proportion to the density of states, which in doped crystals missed measurements by more, nearly always falling short, and sometimes had the wrong sign.", "The highest power factor is sought among the dopings of 10¹⁷ to 10²¹ per cm³ that give the coefficient the carriers' own sign, and leave the Fermi level within 0.5 eV of the gap.", "Doping only moves the Fermi level in the static crystal's bands, which is crude at 10²¹ per cm³. Phonon drag and polarons are left out, and whether the crystal can be so doped or so heated isn't calculated.", "The remaining notes are on the crystal's structure and ground state.", "In our tests on thirteen oxides of pentavalent V, the gap in r²SCAN was from 13% narrower than the measured one to 30% wider, and more often wider."], "caution": "Some of these results are doubtful; see the notes after them.", "structure": {"cell": {"a": 3.565, "b": 4.663, "c": 8.658, "alpha": 92.25, "beta": 102.72, "gamma": 89.64}, "sites": [["Hg", "2i", 0.1402, 0.1843, 0.423], ["V", "2i", 0.327, 0.6233, 0.1355], ["O", "2i", 0.2003, 0.4814, 0.909], ["O", "2i", 0.3351, 0.9671, 0.1506], ["O", "2i", 0.4146, 0.5169, 0.3284]], "relaxed_in": "r²SCAN+rVV10", "starting_structure": "a calculated one from the Materials Project"}, "values": {"net_doping_per_cm3": [1e+18, 1e+19, 1e+20, 1e+21], "seebeck_coefficient_microvolt_per_K": {"300 K": [600, 402, 204, 43], "600 K": [665, 466, 269, 90], "900 K": [708, 509, 312, 127]}, "seebeck_coefficient_with_scattering_by_density_of_states_microvolt_per_K": {"300 K": [590, 392, 193, 5], "600 K": [638, 440, 241, 48], "900 K": [675, 476, 278, 91]}, "seebeck_coefficient_by_axis_microvolt_per_K": {"best conducting": {"300 K": [601, 402, 205, 45], "600 K": [666, 467, 270, 91], "900 K": [707, 509, 312, 125]}, "second": {"300 K": [596, 398, 199, 14], "600 K": [649, 450, 252, 68], "900 K": [700, 502, 305, 136]}, "third": {"300 K": [681, 482, 285, 111], "600 K": [762, 563, 363, 154], "900 K": [785, 586, 386, 178]}}, "conductivity_over_relaxation_time_1e18_per_ohm_m_s": {"300 K": [0.024, 0.24, 2.3, 18], "600 K": [0.021, 0.2, 2.0, 16], "900 K": [0.017, 0.17, 1.7, 14]}, "conductivity_over_relaxation_time_by_axis_1e18_per_ohm_m_s": {"best conducting": {"300 K": [0.062, 0.62, 6.1, 48], "600 K": [0.054, 0.54, 5.3, 42], "900 K": [0.045, 0.45, 4.4, 36]}, "second": {"300 K": [0.0086, 0.086, 0.85, 5.2], "600 K": [0.0069, 0.069, 0.66, 4.3], "900 K": [0.0054, 0.054, 0.52, 3.9]}, "third": {"300 K": [0.00029, 0.0029, 0.032, 0.8], "600 K": [0.00053, 0.0053, 0.056, 0.81], "900 K": [0.00066, 0.0066, 0.068, 0.79]}}, "undoped_seebeck_coefficient_microvolt_per_K": {"900 K": 450}, "undoped_seebeck_coefficient_with_scattering_by_density_of_states_microvolt_per_K": {"900 K": 802}, "undoped_seebeck_coefficient_by_axis_microvolt_per_K": {"best conducting": {"900 K": 984}, "second": {"900 K": -655}, "third": {"900 K": -609}}, "undoped_conductivity_over_relaxation_time_1e18_per_ohm_m_s": {"900 K": 3e-05}, "undoped_conductivity_over_relaxation_time_by_axis_1e18_per_ohm_m_s": {"best conducting": {"900 K": 6e-05}, "second": {"900 K": 1.9e-05}, "third": {"900 K": 9.8e-06}}, "undoped_carriers_of_each_sign_per_cm3": {"900 K": 1200000000000000.0}, "fermi_level_below_the_valence_band_top_eV": {"300 K": [-0.13, -0.07, 0.0, 0.15], "600 K": [-0.3, -0.18, -0.05, 0.12], "900 K": [-0.49, -0.31, -0.13, 0.1]}, "conductivity_mass_in_electron_masses": {"300 K": [1.2, 1.2, 1.2, 1.6], "600 K": [1.4, 1.4, 1.4, 1.8], "900 K": [1.6, 1.6, 1.7, 2.1]}, "seebeck_mass_in_electron_masses": {"300 K": [2.3, 2.3, 2.2, 1.5], "600 K": [1.9, 1.9, 1.8, 1.6], "900 K": [1.8, 1.7, 1.7, 1.6]}, "highest_power_factor_over_relaxation_time_1e10_W_per_m_K2_s": {"300 K": 10, "600 K": 18, "900 K": 24}, "doping_at_that_power_factor_per_cm3": {"300 K": 1e+20, "600 K": 3e+20, "900 K": 5e+20}, "seebeck_coefficient_at_that_power_factor_microvolt_per_K": {"300 K": 172, "600 K": 176, "900 K": 178}, "gap_of_these_bands_eV": 2.07}, "ground_state": {"method": "r²SCAN+rVV10", "program": "dft", "energy_above_hull_meV_per_atom": 0, "magnetic_order": "none"}, "notes_on_the_results": {"notes": ["The bands have a gap of 2.07 eV, against a gap of 2.07 eV without spin–orbit coupling.", "Within 0.3 eV of their top, the valence bands have maxima at the zone-boundary point k = (0.5, 0, −0.5) (one valley). Here k is in the reciprocal axes of the conventional cell. Valleys with a barrier of under 15 meV between them count as one. Where two bands cross, the interpolation can make the crossing look like a valley.", "The sums count the calculated bands' states within 1.2 eV of the band edges, with BoltzTraP2's limit on the Fermi function's argument (fd._FD_XMAX) set to 60. For the second set, our script finds the mean squared velocity at each energy in bins of 0.005 meV, on up to eight randomly shifted k-meshes.", "BoltzTraP2 interpolated the bands from 1,620 k-points that symmetry leaves distinct, and misses further points near the edges by about 1 meV. The crystal's lattice planes lie up to 8.4 Å apart, so each k-point near a band edge was put on a line of 16 across the zone, at right angles to those planes. As a check, the sums were repeated with lines of half as many, and with a Fourier series that is smoother from one line to the next, each time with other random shifts. That changes the given tables of Seebeck coefficients and conductivities by 1% or less, with a coefficient's size taken as at least 86 μV/K and at most 500.", "The undoped values hang on the gap, and the coefficient above all on the assumption that electrons and holes have the same relaxation time. At 900 K they hold only for a perfect crystal, since a real one's defects can outnumber so few carriers. At 300 and 600 K so few carriers cross the gap that they aren't given.", "The values without an axis are for grains of all orientations side by side. In so low a symmetry the axes are the conductivity's principal ones, which are found anew at each doping and temperature. It can conduct under 5% as well along the third as it does at best, so the coefficient there is of little use.", "The remaining notes are on the crystal's structure and ground state.", "Learned potentials relaxed some other structures of this formula and put them higher, and DFT didn't calculate them, so one may still be lower."]}, "run_times": {"this_property": ["r²SCAN single point (10 atoms, 80 k-points): 10 s on 4 vCPUs (AMD EPYC).", "r²SCAN single point (10 atoms, 288 k-points): 9 s on 16 vCPUs (AMD EPYC).", "r²SCAN single point with band energies (10 atoms, 80 k-points, bands at 234 k-points): 8 s on 16 vCPUs (AMD EPYC).", "r²SCAN single point with band energies, 2 runs (10 atoms, 80 k-points): 25 s (bands at 15 k-points) and 29 s (bands at 44 k-points) on 4 vCPUs (Intel Xeon).", "r²SCAN+SOC single point with band energies, 3 runs (10 atoms, 80 k-points): from 24 s (bands at 146 k-points) to 37 s (bands at 267 k-points) on 16 vCPUs (AMD EPYC), summing to 97 s.", "r²SCAN+SOC single point with band energies, 4 runs (10 atoms, 80 k-points): from 24 s (bands at 238 k-points) to 30 s (bands at 239 k-points) on 16 vCPUs (Intel Xeon), summing to 1.8 min.", "BoltzTraP2, band interpolation and Boltzmann transport, 3 runs (10 atoms, 9 bands): from 31 s (968 irreducible k-points) to 47 s (1,620 irreducible k-points) on 4 vCPUs (AMD EPYC), summing to 1.9 min.", "BoltzTraP2, band interpolation and search for valleys (10 atoms, 9 bands, 671 irreducible k-points): 11 s on 4 vCPUs (AMD EPYC).", "Together these used 72 vCPU-minutes."]}}